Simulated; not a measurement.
{"formula": "TlCoZrSe3", "space_group": "P2_1/m", "property": "Bader charges", "method": {"name": "r²SCAN+rVV10, with Bader's analysis of the density", "program": "our DFT code", "known_error": "In our tests on over 100 crystals, our DFT code's and VASP's mean charges of an element differed by 0.01 e in the median, and by about 0.3 e at most, in perchlorates, where our DFT code's match a calculation with all the electrons."}, "notes": ["Sites are numbered by element in the order of the structure's list, and are given only where an element's atoms differ by 0.05 e or more.", "A Bader charge is not an oxidation state: in a salt it's usually smaller, and in an alloy it also counts how the atoms share the space.", "Our own script averages the atoms' charges, and gives any maximum of the density on a bond between two like atoms of a non-metal or metalloid to those atoms.", "The values leave out spin–orbit coupling.", "The remaining notes are on the crystal's structure and ground state.", "r²SCAN's large moments can open a gap in a chalcogenide or pnictide of Fe, Co or Ni that is really a metal, as FeSe is, though a real gap may also be over twice as wide.", "r²SCAN+rVV10 can choose the wrong magnetic order, or give one to a crystal that really has none.", "r²SCAN puts the magnetic metals Cr, Fe and Co too low in energy beside many of their compounds, so this crystal's energy above the hull may be too high."], "values": {"mean_charges_e": {"Tl": 0.62, "Co": 0.44, "Zr": 1.94, "Se": -1.0}, "charges_of_unlike_sites_e": {"Se1": -1.0, "Se2": -1.1, "Se3": -0.9}, "mean_basin_volumes_Å3": {"Tl": 30.0, "Co": 13.4, "Zr": 13.4, "Se": 29.7}}, "structure": {"cell": {"a": 8.646, "b": 3.804, "c": 9.586, "beta": 111.7}, "sites": [["Tl", "2e", 0.2384, 0.25, 0.2554], ["Co", "2e", 0.0786, 0.25, 0.6079], ["Zr", "2e", 0.6969, 0.25, 0.1657], ["Se", "2e", 0.0984, 0.25, 0.8656], ["Se", "2e", 0.5376, 0.25, 0.8557], ["Se", "2e", 0.7786, 0.25, 0.458]], "relaxed_in": "r²SCAN+rVV10", "starting_structure": "a calculated one from the Alexandria database"}, "ground_state": {"method": "r²SCAN+rVV10", "program": "our DFT code", "energy_above_hull_meV_per_atom": 5, "magnetic_order": "antiferromagnetic"}, "run_times": {"this_property": ["Our DFT code, r²SCAN+rVV10 single point with Bader charges (24 atoms, 60 k-points, spin-polarised): 3.2 min on 16 vCPUs (Intel Xeon)."]}}